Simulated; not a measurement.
{"formula": "Ag2HgSiTeS3", "space_group": "Cm", "property": "spin–orbit splittings at the band edges", "method": {"name": "r²SCAN with spin–orbit coupling", "program": "dft", "known_error": "In our tests on 11 semiconductors with no atom heavier than tellurium, r²SCAN's split-off energies were typically 5% under the measured ones (in Carrier and Wei, arXiv:cond-mat/0403409), while its gaps are usually too narrow, and its spin splittings have had only one test against measurement (Sakano et al., arXiv:1205.3005)."}, "notes": ["The bands, and so the gap, were made self-consistent with spin–orbit coupling, with no atom moved.", "Coordinates of k are in the reciprocal axes of the conventional cell.", "The remaining notes are on the crystal's structure and ground state.", "r²SCAN+rVV10 puts Cu's and Ag's filled d levels too high, so such a compound's gap is typically 0.6 to 1.1 eV too narrow, and can close."], "caution": "Some of these results are doubtful; see the notes after them.", "structure": {"cell": {"a": 8.231, "b": 7.89, "c": 7.065, "beta": 124.13}, "sites": [["Ag", "4b", 0, 0.2003, 0], ["Hg", "2a", 0.4474, 0, 0.4881], ["Si", "2a", 0.9356, 0, 0.4558], ["Te", "2a", 0.3026, 0, 0.7521], ["S", "2a", 0.8252, 0, 0.6646], ["S", "4b", 0.3562, 0.2822, 0.2413]], "relaxed_in": "r²SCAN+rVV10", "starting_structure": "a calculated one from the Open Quantum Materials Database"}, "values": {"r²SCAN_gap_without_the_coupling_eV": 0.55, "r²SCAN_gap_with_the_coupling_eV": 0.55, "valence_top_at": "near k = (0.75, 0, −0.19)", "conduction_bottom_at": "near k = (0.02, 0, −0.01)", "valence_spin_splitting_meV": 16, "conduction_spin_splitting_meV": 19, "conduction_spin_splitting_coefficient_α_eV_Å": 0.57}, "ground_state": {"method": "r²SCAN+rVV10", "program": "dft", "energy_above_hull_meV_per_atom": 68, "magnetic_order": "none"}, "notes_on_the_results": {"notes": ["r²SCAN's gap with the coupling, 0.55 eV, is well under HSE06's with spin–orbit coupling, 1.09, which can make the spin splittings many times too large.", "Without the coupling, neither edge is a threefold level that lies clear of the other bands, so no split-off energy is given.", "Spins at the valence edge: the band's two branches lie 16 meV apart, with their spins along [0 1 0]. The edge is a valley away from the k-points at which time reversal makes them meet, so it has no linear coefficient. Of such points the band comes nearest to the edge at the zone-boundary point k = (1, 0, −0.5), 81 meV lower, near which its branches part by 2αk, with α of 0.31 eV Å along [0 1 0] and next to nothing across it.", "Spins at the conduction edge: the band's two branches lie 19 meV apart. The edge lies 0.017 Å⁻¹ from Γ, where time reversal makes them meet, and 3.5 meV lower than the band there. Near Γ they part by 2αk, with a linear coefficient α of 0.57 eV Å along [3 0 1], 0.46 along [0 1 0], and next to nothing at right angles to both. The spins circle round the point at right angles to k, in Rashba's pattern. Their component along any one axis makes up at most 61% of their squared length, with each direction of k weighted by its splitting squared. By the same measure, Rashba's pattern makes up 98%."]}, "run_times": {"this_property": ["r²SCAN single point, 2 runs (8 atoms): 9 s (60 k-points) and 17 s (200 k-points) on 4 vCPUs (AMD EPYC).", "r²SCAN single point with band energies (8 atoms, 128 k-points, bands at 173 k-points): 13 s on 16 vCPUs (AMD EPYC).", "r²SCAN single point with band energies (8 atoms, 128 k-points, bands at 21 k-points): 12 s on 4 vCPUs (AMD EPYC).", "r²SCAN+SOC single point with band energies (8 atoms, 75 k-points, with a search for the band edges over many further k-points): 28 s on 16 vCPUs (AMD EPYC).", "Together these used 13 vCPU-minutes."]}}